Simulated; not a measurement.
{"formula": "Pb3O(OH)2I2", "space_group": "C2/m", "property": "surface energy and band edges", "of": {"face": "(2 0 -1)", "termination": "I, with I at 1.04 Å and PbH2 at 1.41 Å beneath it as cut"}, "method": {"name": "r²SCAN on a slab", "program": "dft"}, "notes": ["The cut breaks 8.1 Pb–I (3.63 to 3.70 Å) bonds per nm², for the two new faces together.", "The slab is bare and stoichiometric. A learned potential (PET-OMat) chose its cut and starting positions, from which r²SCAN relaxed it.", "The values leave out spin–orbit coupling.", "The remaining notes are on the crystal's structure and ground state.", "The gap in r²SCAN is typically 20 to 30% too narrow, by our tests.", "With spin–orbit coupling a gap in r²SCAN is usually too narrow, so it needn't be nearer the real one than the gap without."], "caution": "Some of these results are doubtful; see the notes after them.", "structure": {"cell": {"a": 13.623, "b": 6.027, "c": 12.373, "beta": 106.72}, "sites": [["Pb", "4i", 0.0613, 0, 0.889], ["Pb", "4i", 0.2027, 0, 0.351], ["Pb", "4i", 0.3818, 0, 0.8866], ["O", "4g", 0, 0.2485, 0], ["O", "8j", 0.0717, 0.238, 0.2486], ["H", "8j", 0.0362, 0.3018, 0.2984], ["I", "4i", 0.1549, 0, 0.5942], ["I", "4i", 0.2879, 0, 0.1331]], "relaxed_in": "r²SCAN", "starting_structure": "a calculated one from the Open Quantum Materials Database", "slab": {"atoms": 40, "thickness_A": 13.1, "surface_cell": {"a": 6.03, "b": 12.65, "gamma": 76.2}}}, "values": {"surface_energy_J_per_m2": null, "ionisation_energy_eV": null, "electron_affinity_eV": null}, "ground_state": {"method": "r²SCAN", "program": "dft", "energy_above_hull_meV_per_atom": 15, "magnetic_order": "none"}, "notes_on_the_results": {"notes": ["More than 3.5 Å below the face, neighbouring atoms move 0.5 Å against each other as the slab relaxes, so it may no longer be a piece of this crystal. So its figures are unreliable, and none is given as a value."], "on_the_method": {"known_error": "None applies, since it gives no value."}}, "run_times": {"this_property": ["The learned potential PET-OMat, first guess at the structure, which DFT may not use (20 atoms): 9 s on 4 vCPUs (Intel Xeon).", "The learned potential PET-OMat, screening and relaxations of candidate slabs, 3 runs (at most 128 atoms): from 79 s (1 face) to 11 min (15 faces) on 16 vCPUs (Intel Xeon), summing to 14 min.", "r²SCAN relaxation in a fixed cell, 8 runs (cell with vacuum): from 14 s (20 atoms, 9 k-points, 7 steps) to 82 s (40 atoms, 9 k-points, 14 steps) on 16 vCPUs (Intel Xeon), summing to 6.3 min.", "r²SCAN single point, 6 runs (cell with vacuum): from 17 s (40 atoms, 8 k-points) to 35 s (60 atoms, 8 k-points) on 16 vCPUs (Intel Xeon), summing to 2.4 min.", "r²SCAN single point, 8 runs: from 7 s (20 atoms, 4 k-points, cell with vacuum) to 47 s (20 atoms, 48 k-points) on 4 vCPUs (Intel Xeon), summing to 4.2 min.", "r²SCAN single point with band energies, 3 runs (cell with vacuum): from 24 s (40 atoms, 16 k-points, bands at 13 k-points) to 1.7 min (60 atoms, 8 k-points, bands at 14 k-points) on 16 vCPUs (Intel Xeon), summing to 2.7 min.", "r²SCAN single point with band energies, 2 runs (20 atoms, bands at 1 k-point): 22 s (25 k-points) and 25 s (24 k-points) on 4 vCPUs (Intel Xeon).", "HSE06 single point with band energies (20 atoms, 24 k-points, bands at 3 k-points): 24 s on 32 vCPUs (Intel Xeon).", "HSE06 single point, 3 runs (cell with vacuum): from 18 s (20 atoms, 4 k-points) to 32 s (40 atoms, 2 k-points) on 16 vCPUs (Intel Xeon), summing to 69 s.", "Together these used 7.7 vCPU-hours.", "These runs were for 5 cuts of its faces together."]}}